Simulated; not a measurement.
{"formula": "FeAl2", "space_group": "Fddd", "property": "band gap", "method": {"name": "HSE06, without phonons or spin–orbit coupling", "program": "dft", "known_error": "In our tests on 44 magnetic insulators of 3d metals, HSE06 missed the measured gap, mostly an edge of absorption, by 0.7 eV on average, and was usually too wide."}, "notes": ["HSE06's band edges were sought on its k-mesh, at points where the ground state's bands lie at or near their edges, and where its own levels pointed to a narrower gap. So a place that symmetry doesn't fix is usually taken from those bands, and is only rough.", "HSE06 can open a false gap in a magnetic chalcogenide, pnictide or intermetallic compound of V, Cr, Fe, Co or Ni that is really a metal, or make a real gap far too wide: in one of our tests three times the measured one.", "Coordinates of k are in the reciprocal axes of the conventional cell.", "The remaining notes are on the crystal's structure and ground state.", "r²SCAN puts the magnetic metals Cr, Fe and Co too low in energy beside many of their compounds, so one that has been made can seem unstable, most of all where that element is among its competing phases.", "r²SCAN can choose the wrong magnetic order, or give one to a crystal that really has none."], "structure": {"origin_choice": 2, "cell": {"a": 4.653, "b": 7.807, "c": 8.612}, "sites": [["Fe", "8a", 0.125, 0.125, 0.125], ["Al", "16f", 0.125, 0.4511, 0.125]], "relaxed_in": "r²SCAN", "starting_structure": "a calculated one from the Alexandria database"}, "values": {"band_gap_eV": 0.34, "gap_type": "indirect", "valence_top_at": "near k = (0.43, 0, 0.86)", "conduction_bottom_at": "near k = (0, 1, 0.39)", "least_direct_gap_eV": 0.91, "least_direct_gap_at": "near k = (0.05, 1, 0.43)"}, "ground_state": {"method": "r²SCAN", "program": "dft", "energy_above_hull_meV_per_atom": 31, "band_gap_eV": 0.41, "magnetic_order": "antiferromagnetic"}, "notes_on_the_results": {"notes": ["The remaining notes are on the crystal's structure and ground state.", "The crystal lies 31 meV per atom above another structure of this formula, one built by analogy with a form of RuAl₂, in space group I4/mmm."]}, "run_times": {"this_property": ["HSE06 single point with band energies (6 atoms, 105 k-points, bands at 7 k-points, spin-polarised): 17 s on 16 vCPUs (AMD EPYC).", "HSE06 single point (6 atoms, 105 k-points, spin-polarised): 37 s on 16 vCPUs (AMD EPYC).", "Together these used 14 vCPU-minutes."]}}